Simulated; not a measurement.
{"material": "amorphous HfAl₂O₅", "defect": "Ru in place of Al", "method": "These results are calculated by density functional theory, in the hybrid HSE06 unless a key names another functional. The film is modelled by 6 periodic cells, with no surface, which were chosen from 8 for a low energy and a wide gap. First the learned potential PET-MAD-S 1.6 quenched them from the melt at about 70 K/ps, with springs to keep hot anions from pairing. r²SCAN then aged each by keeping whichever of over 100 local disturbances lowered it, and r²SCAN+rVV10 relaxed it to zero stress. Plain r²SCAN then relaxed its atoms once more. Each site is a random Al atom of a cell. The film only relaxes about the defect, and isn't melted or annealed with it, so an impurity that was there during growth may be bonded otherwise. Our plane-wave PAW DFT code relaxed each charge at fixed volume and spin, first in r²SCAN (500 eV) from distorted starts and from the neighbouring charges' structures, and then in HSE06 (450 eV) from the best of those, at the k-point (¼, ¼, ¼), with Γ too for the band edges. Spin–orbit coupling and zero-point motion are left out. Charged cells have Kumagai and Oba's correction, and vertical levels that of Gake et al., both in our own code, with the film's dielectric constants from perturbation theory in r²SCAN, at Γ in one to three of its cells.", "known_error": "In our tests, mostly on vacancies, H and main-group guests in oxides and nitrides, a site's thermodynamic level in HSE06 moved by 0.05 eV in VASP at the same structures (root mean square), by 0.2 in a cell four times as large, and by 0.2 with 60% more starts, which moved a mean of six sites by 0.1. Most hardly moved, and a few by 1 eV or more. Those starts moved HSE06's vertical levels by 0.4 eV, and formation energies in both HSE06 and r²SCAN by 0.2, apart from two sites in Si₃N₄. Where we compared them, HSE06's gaps of such cells lay from about 1.5 eV under measured ones (SiO₂ and AlN) to about 1 over (Nb₂O₅), so whether a level near an edge is in a real film's gap isn't settled.", "check_against_measurements": "In HSE06, eleven vertical levels in amorphous oxides were 0.9 eV from measured absorption, photoemission and detrapping energies (root mean square), which misses our bar of 0.6, though an absorption also has the attraction that these leave out. The error in a change was 1.2 eV, against 2.1 for predicting none. HSE06's thermodynamic levels in two silicate glasses failed against redox potentials in melts: under 80% of pairs were in order, and changes were worse than predicting none. A melt compensates each charge and these cells don't, and the errors follow the defect's charge, by about 1 eV for each unit.", "definitions": "A level is the Fermi level at which two relaxed charges are equal in energy, whatever barrier lies between them. A vertical level keeps the atoms of its first charge, and has no attraction between electron and hole. Each method's edges are its own highest filled and lowest empty levels of the same cell with nothing added. They can be tail states, and they and the film's own traps can lie on the miscoordinated atoms that a fast quench leaves. U is the level at which a charge gains an electron less that at which it loses one. It is given only at sites where every carrier is on or beside the defect, and the spin on the Ru changes in both steps with no bond between anions made or broken, so its mean needn't be the difference of the mean levels. A carrier counts as spread if under about half of it lies in a sphere of 15 atoms' volume. So small a cell can't hold a shallow, hydrogen-like state. A state with no unpaired electron is spin-restricted. Each method has its own state of each charge, which is the lowest that it found, except that one with a spread carrier has to be 0.7 eV lower to count, and one with a carrier trapped elsewhere 0.5 eV. Charges that weren't tried can be lower, as the film itself can trap further carriers. A bond is any contact within 0.45 Å of the covalent radii's sum that no third atom bridges at over 80°. Formation energies have the Fermi level at the method's own valence edge, and exchange atoms with hcp Ru and fcc Al. They leave out what the glass itself gained, where undoing the defect shows a gain. If the Ru held all the change, its formal valence would be the charge plus 3.", "charges_tried": ["+3", "+2", "+1", "0", "−1"], "sites": 6, "levels": [{"charges": "+3/+2", "above_valence_edge_in_hse06_ev": {"mean": 0.37, "standard_deviation": 0.3, "sites": 6}, "below_conduction_edge_in_hse06_ev": {"mean": 5.36, "standard_deviation": 0.39, "sites": 6}, "above_valence_edge_by_site_in_hse06_ev": [0.48, -0.11, 0.26, 0.27, 0.74, 0.59], "above_valence_edge_where_all_carriers_are_on_or_beside_the_defect_in_hse06_ev": {"mean": 0.29, "standard_deviation": 0.35, "sites": 4}, "above_valence_edge_in_r2scan_ev": {"mean": -0.25, "standard_deviation": 0.3, "sites": 6}, "notes_on_hse06": ["At 2 of the 6 sites a carrier lies mainly on the film's atoms beyond the defect's first neighbours at charge +3, in a trap that the film has anyway or that the defect made.", "At 1 of the 6 sites it lies below the valence edge, so charge +3 is at best metastable."]}, {"charges": "+2/+1", "above_valence_edge_in_hse06_ev": {"mean": 1.34, "standard_deviation": 0.4, "sites": 6}, "below_conduction_edge_in_hse06_ev": {"mean": 4.39, "standard_deviation": 0.32, "sites": 6}, "above_valence_edge_by_site_in_hse06_ev": [1.34, 1.62, 1.49, 1.02, 1.84, 0.75], "above_valence_edge_in_r2scan_ev": {"mean": 0.81, "standard_deviation": 0.41, "sites": 6}}, {"charges": "+1/0", "above_valence_edge_in_hse06_ev": {"mean": 2.49, "standard_deviation": 0.44, "sites": 6}, "below_conduction_edge_in_hse06_ev": {"mean": 3.24, "standard_deviation": 0.35, "sites": 6}, "above_valence_edge_by_site_in_hse06_ev": [2.52, 2.86, 2.62, 2.31, 2.92, 1.71], "above_valence_edge_in_r2scan_ev": {"mean": 1.82, "standard_deviation": 0.43, "sites": 6}}, {"charges": "0/−1", "above_valence_edge_in_hse06_ev": {"mean": 3.55, "standard_deviation": 0.42, "sites": 6}, "below_conduction_edge_in_hse06_ev": {"mean": 2.18, "standard_deviation": 0.3, "sites": 6}, "above_valence_edge_by_site_in_hse06_ev": [3.86, 3.61, 3.92, 3.26, 3.79, 2.83], "above_valence_edge_in_r2scan_ev": {"mean": 2.76, "standard_deviation": 0.37, "sites": 6}}], "vertical_levels": [{"from_charge": "+3", "to_charge": "+2", "above_valence_edge_in_hse06_ev": {"mean": 1.54, "standard_deviation": 0.65, "sites": 4}, "below_conduction_edge_in_hse06_ev": {"mean": 4.18, "standard_deviation": 0.68, "sites": 4}, "above_valence_edge_by_site_in_hse06_ev": [null, 0.98, 1.39, 1.31, 2.49, null], "notes_on_hse06": ["At 2 of the 6 sites there is no value, as a carrier lay away from the defect, the orbital nearest the gap wasn't the defect's, the changed state wasn't found on it, or a calculation failed. The mean leaves such sites out."]}, {"from_charge": "+2", "to_charge": "+3", "above_valence_edge_in_hse06_ev": {"mean": -0.69, "standard_deviation": 0.01, "sites": 3}, "below_conduction_edge_in_hse06_ev": {"mean": 6.36, "standard_deviation": 0.11, "sites": 3}, "above_valence_edge_by_site_in_hse06_ev": [null, null, -0.69, -0.7, -0.69, null], "notes_on_hse06": ["At 3 of the 6 sites there is no value, as a carrier lay away from the defect, the orbital nearest the gap wasn't the defect's, the changed state wasn't found on it, or a calculation failed. The mean leaves such sites out.", "At 3 of the 6 sites it lies within the valence band."]}, {"from_charge": "+2", "to_charge": "+1", "above_valence_edge_in_hse06_ev": {"mean": 2.39, "standard_deviation": 0.38, "sites": 6}, "below_conduction_edge_in_hse06_ev": {"mean": 3.34, "standard_deviation": 0.33, "sites": 6}, "above_valence_edge_by_site_in_hse06_ev": [2.29, 2.59, 2.4, 2.22, 2.97, 1.85]}, {"from_charge": "+1", "to_charge": "+2", "above_valence_edge_in_hse06_ev": {"mean": 0.35, "standard_deviation": 0.45, "sites": 6}, "below_conduction_edge_in_hse06_ev": {"mean": 5.38, "standard_deviation": 0.33, "sites": 6}, "above_valence_edge_by_site_in_hse06_ev": [0.46, 0.67, 0.58, -0.06, 0.78, -0.35], "notes_on_hse06": ["At 2 of the 6 sites it lies within the valence band."]}, {"from_charge": "+1", "to_charge": "0", "above_valence_edge_in_hse06_ev": {"mean": 3.86, "standard_deviation": 0.57, "sites": 6}, "below_conduction_edge_in_hse06_ev": {"mean": 1.87, "standard_deviation": 0.54, "sites": 6}, "above_valence_edge_by_site_in_hse06_ev": [3.74, 3.93, 3.67, 3.86, 4.85, 3.1]}, {"from_charge": "0", "to_charge": "+1", "above_valence_edge_in_hse06_ev": {"mean": 1.27, "standard_deviation": 0.52, "sites": 6}, "below_conduction_edge_in_hse06_ev": {"mean": 4.46, "standard_deviation": 0.38, "sites": 6}, "above_valence_edge_by_site_in_hse06_ev": [1.43, 1.72, 1.61, 0.78, 1.62, 0.48]}, {"from_charge": "0", "to_charge": "−1", "above_valence_edge_in_hse06_ev": {"mean": 4.76, "standard_deviation": 0.56, "sites": 6}, "below_conduction_edge_in_hse06_ev": {"mean": 0.97, "standard_deviation": 0.46, "sites": 6}, "above_valence_edge_by_site_in_hse06_ev": [4.89, 4.96, 5.01, 4.31, 5.48, 3.9]}, {"from_charge": "−1", "to_charge": "0", "above_valence_edge_in_hse06_ev": {"mean": 2.27, "standard_deviation": 0.35, "sites": 6}, "below_conduction_edge_in_hse06_ev": {"mean": 3.46, "standard_deviation": 0.21, "sites": 6}, "above_valence_edge_by_site_in_hse06_ev": [2.83, 2.36, 2.18, 2.22, 2.27, 1.75]}], "u_by_charge_in_hse06_ev": {"+2": {"mean": 1.2, "standard_deviation": 0.41, "sites": 4}, "+1": {"mean": 1.15, "standard_deviation": 0.12, "sites": 6}, "0": {"mean": 1.06, "standard_deviation": 0.24, "sites": 6}}, "states_in_hse06": [{"charge": "+3", "sites_by_where_its_carriers_lie": {"on or beside the defect": 4, "some trapped elsewhere in the film": 2}, "sites_where_it_is_the_lowest_of_the_charges_tried_somewhere_in_the_gap": 5, "sites_by_unpaired_electrons": {"2": 6}, "sites_by_element_with_most_spin": {"Ru": 6}, "the_guests_spin_and_bonds_are_of": "the 4 of these sites with no carrier elsewhere", "spin_on_the_added_Ru_where_the_state_has_unpaired_electrons": {"mean": 1.29, "standard_deviation": 0.1, "sites": 4}, "bonds_of_the_added_Ru": {"O": {"mean_number": 5.5, "mean_length_angstrom": 1.86}}, "formation_energy_in_r2scan_ev": {"mean": 4.58, "standard_deviation": 0.8, "sites": 6}}, {"charge": "+2", "sites_by_where_its_carriers_lie": {"on or beside the defect": 6}, "sites_where_it_is_the_lowest_of_the_charges_tried_somewhere_in_the_gap": 6, "sites_by_unpaired_electrons": {"3": 4, "1": 2}, "sites_by_element_with_most_spin": {"Ru": 6}, "spin_on_the_added_Ru_where_the_state_has_unpaired_electrons": {"mean": 1.59, "standard_deviation": 0.7, "sites": 6}, "bonds_of_the_added_Ru": {"O": {"mean_number": 5.7, "mean_length_angstrom": 1.93}}, "formation_energy_in_r2scan_ev": {"mean": 4.33, "standard_deviation": 0.93, "sites": 6}}, {"charge": "+1", "sites_by_where_its_carriers_lie": {"on or beside the defect": 6}, "sites_where_it_is_the_lowest_of_the_charges_tried_somewhere_in_the_gap": 6, "sites_by_unpaired_electrons": {"2": 4, "0": 2}, "sites_by_element_with_most_spin": {"Ru": 4}, "spin_on_the_added_Ru_where_the_state_has_unpaired_electrons": {"mean": 1.5, "standard_deviation": 0.03, "sites": 4}, "bonds_of_the_added_Ru": {"O": {"mean_number": 5.5, "mean_length_angstrom": 1.97}}, "formation_energy_in_r2scan_ev": {"mean": 5.14, "standard_deviation": 0.65, "sites": 6}}, {"charge": "0", "sites_by_where_its_carriers_lie": {"on or beside the defect": 6}, "sites_where_it_is_the_lowest_of_the_charges_tried_somewhere_in_the_gap": 6, "sites_by_unpaired_electrons": {"1": 5, "3": 1}, "sites_by_element_with_most_spin": {"Ru": 6}, "spin_on_the_added_Ru_where_the_state_has_unpaired_electrons": {"mean": 1.07, "standard_deviation": 0.62, "sites": 6}, "bonds_of_the_added_Ru": {"O": {"mean_number": 5.7, "mean_length_angstrom": 2.05}}, "formation_energy_in_r2scan_ev": {"mean": 6.96, "standard_deviation": 0.52, "sites": 6}}, {"charge": "−1", "sites_by_where_its_carriers_lie": {"on or beside the defect": 6}, "sites_where_it_is_the_lowest_of_the_charges_tried_somewhere_in_the_gap": 6, "sites_by_unpaired_electrons": {"0": 3, "2": 3}, "sites_by_element_with_most_spin": {"Ru": 3}, "spin_on_the_added_Ru_where_the_state_has_unpaired_electrons": {"mean": 1.65, "standard_deviation": 0.02, "sites": 3}, "bonds_of_the_added_Ru": {"O": {"mean_number": 5.3, "mean_length_angstrom": 2.12}}, "formation_energy_in_r2scan_ev": {"mean": 9.72, "standard_deviation": 0.56, "sites": 6}}], "film": {"cells": 6, "atoms_in_a_cell": {"Al": 28, "Hf": 14, "O": 70}, "atoms_of_all_its_cells_by_number_of_bonds_in_r2scan": {"Al": {"4": 67, "5": 84, "6": 17}, "Hf": {"5": 4, "6": 35, "7": 39, "8": 6}, "O": {"2": 12, "3": 315, "4": 93}}, "density_in_r2scan_rvv10_g_per_cm3": 5.79, "static_dielectric_constant_in_r2scan": 13.41, "electronic_dielectric_constant_in_r2scan": 3.41, "gap_in_hse06_ev": 5.73, "gap_in_r2scan_ev": 4.59, "cells_found_to_trap_one_hole_stably_with_nothing_added_in_hse06": "6 of 6", "level_of_that_hole_above_valence_edge_in_hse06_ev": {"mean": 0.83, "standard_deviation": 0.22, "sites": 6}, "cells_found_to_trap_one_electron_stably_with_nothing_added_in_hse06": "6 of 6", "level_of_that_electron_above_valence_edge_in_hse06_ev": {"mean": 5.22, "standard_deviation": 0.3, "sites": 6}}, "run_times": ["a batch of r²SCAN relaxations in our DFT code, 129 runs (112 atoms): 14 to 1,295 s each on 16 vCPUs (AMD EPYC, Intel Xeon).", "a batch of r²SCAN single points in our DFT code, 6 runs (112 atoms): 10 to 14 s each on 16 vCPUs (AMD EPYC).", "a batch of HSE06 relaxations in our DFT code, 44 runs (112 atoms): 105 to 2,057 s each on 16 vCPUs (AMD EPYC).", "a batch of HSE06 single points in our DFT code, 12 runs (112 atoms): 27 to 2,872 s each on 16 vCPUs (AMD EPYC)."]}